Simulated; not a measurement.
{"formula": "PtSi64", "space_group": "P-43m", "property": "refractive index and optical absorption", "method": {"name": "r²SCAN by independent particles, moved to HSE06's gap, without excitons, local fields, phonons or spin–orbit coupling", "program": "dft", "known_error": "In our tests on 54 crystals with direct gaps over 1.2 eV, it missed the refractive index measured below the gap by 3% on average, while Abbe numbers were about a quarter too high, and absorption near the edge was often only half the measured."}, "notes": ["If p, d or f levels of Pt form a band edge, spin–orbit coupling mixes them, which can brighten a weak or forbidden transition, though not one that parity forbids.", "But for a few atoms, the crystal's cell is nearly 32 copies of a smaller one. The smaller cell's bands and phonon branches are folded into this one's zone, so a gap may be direct, or a state or mode lie at Γ, only by that folding.", "The onsets share the error of HSE06's gap. In our tests on nine compounds of Pd, Pt or Ir without moments, none an oxide, fluoride or chloride, HSE06 missed the measured gap by 0.3 eV on average, either way.", "The remaining notes are on the crystal's structure and ground state.", "In an intermetallic compound, boride, carbide or silicide of a transition metal, the gap in r²SCAN can be too wide as well as too narrow."], "caution": "Some of these results are doubtful; see the notes after them.", "values": {"refractive_index_at_long_wavelengths": 3.45, "electronic_permittivity": 11.9, "refractive_index_at_589_nm": 3.99, "abbe_number": null, "onset_of_direct_absorption_at_1_per_μm_eV": 1.67, "onset_above_band_gap_eV": 0.95, "onset_of_direct_absorption_at_10_per_μm_eV": 2.73, "direct_absorption_at_589_nm_per_μm": 3.1, "efficiency_of_an_ideal_solar_cell_0.5_μm_thick_by_direct_absorption_percent": 10.7}, "structure": {"cell": {"a": 10.911}, "sites": [["Pt", "1a", 0, 0, 0], ["Si", "4e", 0.1305, 0.1305, 0.1305], ["Si", "4e", 0.2537, 0.2537, 0.2537], ["Si", "4e", 0.625, 0.625, 0.625], ["Si", "4e", 0.7499, 0.7499, 0.7499], ["Si", "6f", 0.2517, 0, 0], ["Si", "6g", 0.2501, 0.5, 0.5], ["Si", "12h", 0.2498, 0.5, 0], ["Si", "12i", 0.1254, 0.1254, 0.625], ["Si", "12i", 0.3758, 0.3758, 0.1245]], "relaxed_in": "r²SCAN", "starting_structure": "a calculated one from the Open Quantum Materials Database"}, "ground_state": {"method": "r²SCAN", "program": "dft", "energy_above_hull_meV_per_atom": 43, "magnetic_order": "none"}, "notes_on_the_results": {"notes": ["Every transition is moved up by 0.41 eV, which makes the least direct gap 0.83 eV, as in HSE06. The band gap in HSE06 is 0.72 eV, and without phonons nothing is absorbed between the two.", "The transition across r²SCAN's least direct gap, at Γ, is forbidden or nearly so: its Kane energy 2|p|²/m is under 0.01 eV. The first transition at that point whose mean Kane energy is 1 eV or more lies 1.10 eV higher.", "Direct absorption that is under 1 per μm, but can still matter in a thick piece, begins at the least direct gap of 0.83 eV.", "Up to 8 eV, the mean ε₂, smoothed, has a peak of 42 at 4.5 eV.", "Light of 589 nm lies above the direct gap, so the index there is the real part of a complex one, which we haven't tested and which can change fast with the wavelength. The index rises by 0.3892 from 656 to 486 nm, for an Abbe number of 7.7, which doesn't count, since the crystal absorbs at or near those wavelengths.", "Sunlight (AM1.5G) offers 59.5 mA/cm² above the band gap of 0.72 eV, of which a film 500 nm thick on a mirror, with no reflection at its front, absorbs 27.4 by direct transitions. With only the radiative loss of a perfect absorber with that gap, a film's efficiency would be 10.7%.", "The remaining notes are on the crystal's structure and ground state.", "The ground state's band edges weren't searched for again with spin–orbit coupling, so its gap with that may be too wide."]}, "run_times": {"this_property": ["HSE06 single point with band energies (65 atoms, 4 k-points, bands at 2 k-points): 36 s on 32 vCPUs (AMD EPYC).", "r²SCAN single point with independent-particle optics, 2 runs (65 atoms, 32 k-points): 28 s (1 k-point for the optics, 82 empty bands) and 24 min (253 empty bands) on 16 vCPUs (AMD EPYC).", "Together these used 6.7 vCPU-hours."]}}